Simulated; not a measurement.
{"formula": "NbRhGe", "space_group": "F-43m", "property": "Seebeck coefficient against doping and temperature", "of": {"carriers": "holes"}, "method": {"name": "Boltzmann equation at a constant relaxation time, on r²SCAN's bands with spin–orbit coupling", "program": "The DFT code and BoltzTraP2 26.3.1", "known_error": "In our tests on 18 doped crystals with gaps under 1 eV in r²SCAN, it missed 76 measured coefficients by 24 μV/K in the median, and nine in ten by under 100."}, "notes": ["BoltzTraP2 interpolated the bands from 238 k-points that symmetry leaves distinct, and misses further points near the edges by about 2 meV.", "In an intermetallic compound of a transition metal, HSE06 can make the gap far too wide.", "Each mass is that of one parabolic band with as many holes and the same conductivity or Seebeck coefficient. Those are of the holes alone, and count the undoped crystal's own among them.", "While one sign of carrier conducts, the coefficient depends on how the relaxation time changes with energy, and not on its length. The second set of values has scattering in proportion to the density of states, which in doped crystals missed measurements by more, nearly always falling short, and sometimes had the wrong sign.", "Doping only moves the Fermi level in the static crystal's bands, which is crude at 10²¹ per cm³. Phonon drag and polarons are left out, and whether the crystal can be so doped or so heated isn't calculated.", "The remaining notes are on the crystal's structure and ground state.", "In an intermetallic compound, boride, carbide or silicide of a transition metal, the gap in r²SCAN can be too wide as well as too narrow."], "caution": "Some of these results are doubtful; see the notes after them.", "values": {"net_doping_per_cm3": [1e+18, 1e+19, 1e+20, 1e+21], "seebeck_coefficient_microvolt_per_K": {"300 K": [565, 369, 194, 99], "600 K": [720, 524, 334, 180], "900 K": [190, 595, 418, 238]}, "seebeck_coefficient_with_scattering_by_density_of_states_microvolt_per_K": {"300 K": [470, 276, 108, 5], "600 K": [585, 395, 204, 55], "900 K": [-414, 354, 282, 111]}, "conductivity_over_relaxation_time_1e18_per_ohm_m_s": {"300 K": [0.058, 0.58, 5.6, 43], "600 K": [0.045, 0.45, 4.4, 38], "900 K": [0.082, 0.36, 3.5, 32]}, "undoped_seebeck_coefficient_microvolt_per_K": {"600 K": -263, "900 K": -197}, "undoped_seebeck_coefficient_with_scattering_by_density_of_states_microvolt_per_K": {"600 K": -685, "900 K": -486}, "undoped_conductivity_over_relaxation_time_1e18_per_ohm_m_s": {"600 K": 0.0025, "900 K": 0.089}, "undoped_carriers_of_each_sign_per_cm3": {"600 K": 1.7e+16, "900 K": 7.2e+17}, "fermi_level_below_the_valence_band_top_eV": {"300 K": [-0.1, -0.03, 0.04, 0.15], "600 K": [-0.27, -0.16, -0.03, 0.11], "900 K": [-0.47, -0.32, -0.14, 0.06]}, "conductivity_mass_in_electron_masses": {"300 K": [0.48, 0.49, 0.5, 0.65], "600 K": [0.62, 0.62, 0.64, 0.75], "900 K": [0.8, 0.81, 0.81, 0.89]}, "seebeck_mass_in_electron_masses": {"300 K": [1.7, 1.8, 2.0, 3.6], "600 K": [2.9, 2.9, 3.1, 4.0], "900 K": [3.9, 4.0, 4.0, 4.4]}, "highest_power_factor_over_relaxation_time_1e10_W_per_m_K2_s": {"300 K": 42, "600 K": 120, "900 K": 180}, "doping_at_that_power_factor_per_cm3": {"300 K": 1e+21, "600 K": 1e+21, "900 K": 1e+21}, "seebeck_coefficient_at_that_power_factor_microvolt_per_K": {"300 K": 99, "600 K": 180, "900 K": 238}, "with_a_coefficient_of_at_least_100_microvolt_per_K": {"highest_power_factor_over_relaxation_time_1e10_W_per_m_K2_s": {"300 K": 42}, "doping_at_that_power_factor_per_cm3": {"300 K": 1e+21}, "seebeck_coefficient_at_that_power_factor_microvolt_per_K": {"300 K": 100}}, "gap_of_these_bands_eV": 0.88}, "structure": {"cell": {"a": 5.94}, "sites": [["Nb", "4a", 0, 0, 0], ["Rh", "4c", 0.25, 0.25, 0.25], ["Ge", "4b", 0.5, 0.5, 0.5]], "relaxed_in": "r²SCAN", "starting_structure": "a guess, made by putting other elements into a known structure and scaling its cell"}, "ground_state": {"method": "r²SCAN", "program": "dft", "energy_above_hull_meV_per_atom": 7, "magnetic_order": "none"}, "notes_on_the_results": {"notes": ["The undoped crystal's own electrons and holes change the coefficient by 10 μV/K or more up to 10¹⁹ per cm³ at 900 K, and the second set's often at heavier doping and lower temperature too. Those values hang on the gap, and on giving electrons and holes the same relaxation time. HSE06 gives these bands a gap of 1.33 eV.", "The bands have a gap of 0.88 eV, against a gap of 0.89 eV without spin–orbit coupling.", "Within 0.3 eV of their top, the valence bands have maxima at W (6 valleys, in one spin–orbit branch), at W (6 valleys, in one spin–orbit branch, 0.03 eV lower), at L (4 valleys, shared by 2 bands, 0.12 eV lower) and at Γ (one valley, shared by 2 bands, 0.22 eV lower). Valleys with a barrier of under 15 meV between them count as one. Where the coupling parts the spins, a valley that is named for a point may lie beside it.", "The undoped values hang on the gap, and the coefficient above all on the assumption that electrons and holes have the same relaxation time. At 600 K they hold only for a perfect crystal, since a real one's defects can outnumber so few carriers. At 300 K the gap is too wide for the sums to give them.", "The highest power factor is sought among the dopings of 10¹⁷ to 10²¹ per cm³ that give the coefficient the carriers' own sign, and leave the Fermi level within 0.5 eV of the gap. At 300, 600 and 900 K it is still rising at one of those limits. At 300 K its coefficient is under 100 μV/K in size, so the carriers' own conduction of heat would leave a poor thermoelectric.", "The remaining notes are on the crystal's structure and ground state.", "The crystal lies 7 meV per atom above another structure of this formula, one from the Materials Project in space group Pnma."]}, "run_times": {"this_property": ["r²SCAN+SOC single point with band energies, 4 runs (3 atoms, 6×6×6 k-mesh): from 4 s (bands at 7 k-points) to 17 s (bands at 145 k-points) on 4 vCPUs (AMD EPYC), summing to 39 s.", "BoltzTraP2, band interpolation and Boltzmann transport (3 atoms, 10 bands, 238 irreducible k-points): 28 s on 4 vCPUs (AMD EPYC).", "BoltzTraP2, band interpolation and search for valleys (3 atoms, 10 bands, 238 irreducible k-points): 32 s on 4 vCPUs (AMD EPYC).", "Together these used 6.6 vCPU-minutes."]}}